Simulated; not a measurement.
{"formula": "Ba5Bi5Sb2", "space_group": "C2/m", "property": "relaxed structure and formation energy", "method": {"name": "r²SCAN+rVV10", "program": "dft"}, "notes": ["A learned potential took the relaxation's first steps, and DFT finished it. No distortion of lower symmetry was looked for, except any that an order of spins or orbitals brings, so the crystal may be unstable against one.", "The hull is built from a list of measured and predicted phases of these elements, in the same method. Most of those were relaxed by a learned potential and then loosely by DFT, which in a few left the potential's cell as it was.", "Without spin–orbit coupling, which lowers free atoms of Tl, Pb, Bi and Po, the cohesive energy is too high.", "The states at the Fermi level are averaged over about 0.1 eV.", "A label such as Ba1 counts that element's sites, in the structure's order.", "The formation energy is relative to bcc Ba, rhombohedral Bi and rhombohedral Sb.", "Our list of phases has no other structure of this formula, so none was compared."], "structure": {"cell": {"a": 18.501, "b": 5.141, "c": 13.473, "beta": 132.25}, "sites": [["Ba", "2a", 0, 0, 0], ["Ba", "4i", 0.1203, 0, 0.4258], ["Ba", "4i", 0.2036, 0, 0.8267], ["Bi", "2d", 0, 0.5, 0.5], ["Bi", "4i", 0.2633, 0, 0.3196], ["Bi", "4i", 0.4355, 0, 0.1833], ["Sb", "4i", 0.3712, 0, 0.7524]], "relaxed_in": "r²SCAN+rVV10", "before_relaxation": {"source": "a calculated one from the Alexandria database", "space_group": "C2/m", "cell": {"a": 18.629, "b": 5.231, "c": 13.596, "beta": 132.1}, "sites": [["Ba", "2a", 0, 0, 0], ["Ba", "4i", 0.12, 0, 0.4256], ["Ba", "4i", 0.2039, 0, 0.828], ["Bi", "2d", 0, 0.5, 0.5], ["Bi", "4i", 0.2616, 0, 0.318], ["Bi", "4i", 0.4369, 0, 0.1865], ["Sb", "4i", 0.3686, 0, 0.7518]]}}, "values": {"formation_energy_eV_per_atom": -0.921, "energy_above_hull_meV_per_atom": 92, "cohesive_energy_eV_per_atom": 3.38, "band_gap_eV": 0.0, "states_at_fermi_level_per_eV_per_atom": 0.28, "unenhanced_sommerfeld_coefficient_mJ_per_K2_per_mol_of_atoms": 0.66, "density_g_per_cm3": 6.92, "volume_Å3_per_atom": 39.52, "magnetic_order": "none", "formation_energy_with_spin_orbit_eV_per_atom": -0.929, "band_gap_with_spin_orbit_eV": 0.0, "states_at_fermi_level_with_spin_orbit_per_eV_per_atom": 0.35, "dimensions_of_bonding": 3, "is_polar": false, "nearest_neighbours_Å": {"Bi–Sb": 3.06, "Bi–Bi": 3.28, "Ba–Bi": 3.53, "Ba–Sb": 3.57}, "neighbours": {"Ba1": "4 Sb at 3.57 Å and 6 Bi (2 at 3.75 and 4 at 4.25 Å)", "Ba2": "3 Sb (2 at 3.59 and 1 at 3.67 Å), 7 Bi at 3.62 to 3.94 Å and 5 Ba (1 at 4.48, 1 at 4.51 and 3 at 4.55 Å)", "Ba3": "7 Bi (5 at 3.53 to 3.71 and 2 at 4.23 Å), 1 Sb at 3.85 Å and 4 Ba (1 at 4.48, 1 at 4.51 and 2 at 4.54 Å)", "Bi1": "4 Bi (2 at 3.28 and 2 at 3.58 Å) and 8 Ba (4 at 3.94 and 4 at 4.23 Å)", "Bi2": "2 Sb at 3.24 Å, 1 Bi at 3.28 Å and 6 Ba at 3.53 to 3.76 Å", "Bi3": "1 Sb at 3.06 Å, 7 Ba (5 at 3.57 to 3.73 and 2 at 4.25 Å) and 1 Bi at 3.58 Å", "Sb": "3 Bi (1 at 3.06 and 2 at 3.24 Å) and 6 Ba at 3.57 to 3.85 Å"}, "lowest_mixture_of_other_formulas": [{"formula": "Ba2Bi3", "space_group": "Immm", "share_of_atoms": 0.595, "formation_energy_eV_per_atom": -0.952, "structure_is_from": "the Materials Project"}, {"formula": "Ba2BiSb2", "space_group": "Immm", "share_of_atoms": 0.298, "formation_energy_eV_per_atom": -1.025}, {"formula": "Ba5Sb4", "space_group": "Cmce", "share_of_atoms": 0.107, "formation_energy_eV_per_atom": -1.316, "structure_is_from": "the Materials Project"}], "energy_above_that_mixture_meV_per_atom": 92}, "notes_on_the_results": {"notes": ["The values with spin–orbit coupling rest on a further run, with no atom moved. All the others leave it out. The coupling's change in the states at the Fermi level is only rough, above all near a band's edge, since its tetrahedra aren't corrected for the bands' curvature.", "No lower state came from starting with parallel or opposed spins."], "on_the_method": {"known_error": "On compounds with a large volume per atom in our tests, it missed measured formation enthalpies by 0.06 eV per atom and volumes by 1.7% on average. Its competing phases and elements may have used any of our builds. Put on one zero, their energies agreed within 0.13 meV per atom in nine of ten, but about one magnetic run in fifty ended in another state."}}, "run_times": {"relaxation_and_ground_state": ["The learned potential PET-MAD, first guess at the structure, which DFT may not use (12 atoms): 11 s on 4 vCPUs (Intel Xeon).", "r²SCAN+rVV10 single point (12 atoms, 24 k-points, spin-polarised): 39 s on 4 vCPUs (Intel Xeon).", "r²SCAN+rVV10 single point, 10 runs (light settings): from 6 s (12 atoms, 81 k-points) to 48 s (24 atoms, 48 k-points, spin-polarised) on 16 vCPUs, summing to 3.1 min.", "r²SCAN+rVV10 relaxation, 2 runs (12 atoms): 26 s (81 k-points, 8 steps) and 48 s (192 k-points, 6 steps) on 16 vCPUs (Intel Xeon).", "r²SCAN+rVV10 single point with band energies (12 atoms, 120 k-points, bands at 168 k-points): 25 s on 16 vCPUs (AMD EPYC).", "r²SCAN+rVV10 single point with density of states (12 atoms, 60 k-points, 480-point k-mesh for the density of states): 19 s on 16 vCPUs (AMD EPYC).", "r²SCAN+rVV10+SOC single point with density of states (12 atoms, 60 k-points, 480-point k-mesh for the density of states): 46 s on 16 vCPUs (AMD EPYC).", "Together these used 97 vCPU-minutes."]}}